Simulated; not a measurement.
{"formula": "C14H14N2O4", "space_group": "P-1", "property": "electric field gradients and quadrupole couplings", "method": {"name": "r²SCAN+rVV10", "program": "dft", "known_error": "In our tests on 74 crystals, 83 quadrupole couplings of various elements lay typically 10% from the measured ones, and within 25% four times in five, though small ones can be far off."}, "notes": ["The gradients are for atoms at rest. Vzz is the tensor's principal value of largest size. A coupling is the size of eQVzz/h, for the isotope's tabulated quadrupole moment Q (Stone, IAEA, INDC(NDS)-0833, 2021). A site's number counts its element's sites in the structure's order.", "Our tests had no ²H, and no ¹⁴N in a molecule. Where water or a CH₃, NH₃ or NH₄ group turns, a measured coupling is an average, and can be far smaller.", "The remaining notes are on the crystal's structure and ground state.", "In a crystal of molecules, the gap in r²SCAN+rVV10 was typically 35 to 45% narrower than by G₀W₀ in our tests."], "structure": {"cell": {"a": 5.29, "b": 5.918, "c": 9.878, "alpha": 87.99, "beta": 83.43, "gamma": 72.97}, "sites": [["C", "2i", 0.0667, 0.0966, 0.4889], ["C", "2i", 0.0802, 0.5336, 0.048], ["C", "2i", 0.1225, 0.4159, 0.1723], ["C", "2i", 0.1978, 0.7158, 0.0181], ["C", "2i", 0.221, 0.1188, 0.6043], ["C", "2i", 0.2804, 0.4791, 0.2577], ["C", "2i", 0.3486, 0.7695, 0.111], ["H", "2i", 0.0334, 0.2769, 0.2046], ["H", "2i", 0.0785, 0.7318, 0.5257], ["H", "2i", 0.178, 0.8145, 0.9236], ["H", "2i", 0.2048, 0.0644, 0.3957], ["H", "2i", 0.3211, 0.3899, 0.354], ["H", "2i", 0.4418, 0.9102, 0.0924], ["H", "2i", 0.4435, 0.2995, 0.6633], ["O", "2i", 0.2345, -0.0014, 0.7079], ["O", "2i", 0.3423, 0.2843, 0.5804], ["N", "2i", 0.3914, 0.6529, 0.2281]], "relaxed_in": "r²SCAN+rVV10", "starting_structure": "a measured one from the Crystallography Open Database"}, "values": {"sites": {"C1": {"Vzz_1e21_V_per_m2": 0.65, "asymmetry": 0.56}, "C2": {"Vzz_1e21_V_per_m2": 3.34, "asymmetry": 0.35}, "C3": {"Vzz_1e21_V_per_m2": 3.04, "asymmetry": 0.11}, "C4": {"Vzz_1e21_V_per_m2": 2.99, "asymmetry": 0.13}, "C5": {"Vzz_1e21_V_per_m2": 3.91, "asymmetry": 0.77}, "C6": {"Vzz_1e21_V_per_m2": 3.34, "asymmetry": 0.73}, "C7": {"Vzz_1e21_V_per_m2": 2.97, "asymmetry": 0.68}, "H1": {"Vzz_1e21_V_per_m2": 2.75, "asymmetry": 0.08, "isotope": "2H", "quadrupole_coupling_size_MHz": 0.19, "highest_NQR_line_MHz": 0.147}, "H2": {"Vzz_1e21_V_per_m2": 2.66, "asymmetry": 0.03, "isotope": "2H", "quadrupole_coupling_size_MHz": 0.184, "highest_NQR_line_MHz": 0.139}, "H3": {"Vzz_1e21_V_per_m2": 2.76, "asymmetry": 0.08, "isotope": "2H", "quadrupole_coupling_size_MHz": 0.191, "highest_NQR_line_MHz": 0.147}, "H4": {"Vzz_1e21_V_per_m2": 2.74, "asymmetry": 0.03, "isotope": "2H", "quadrupole_coupling_size_MHz": 0.189, "highest_NQR_line_MHz": 0.143}, "H5": {"Vzz_1e21_V_per_m2": 2.71, "asymmetry": 0.09, "isotope": "2H", "quadrupole_coupling_size_MHz": 0.187, "highest_NQR_line_MHz": 0.145}, "H6": {"Vzz_1e21_V_per_m2": 2.81, "asymmetry": 0.07, "isotope": "2H", "quadrupole_coupling_size_MHz": 0.194, "highest_NQR_line_MHz": 0.149}, "H7": {"Vzz_1e21_V_per_m2": 1.42, "asymmetry": 0.23, "isotope": "2H", "quadrupole_coupling_size_MHz": 0.098, "highest_NQR_line_MHz": 0.079}, "O1": {"Vzz_1e21_V_per_m2": -14.7, "asymmetry": 0.08, "isotope": "17O", "quadrupole_coupling_size_MHz": 9.1, "highest_NQR_line_MHz": 2.73}, "O2": {"Vzz_1e21_V_per_m2": 11.8, "asymmetry": 0.1, "isotope": "17O", "quadrupole_coupling_size_MHz": 7.29, "highest_NQR_line_MHz": 2.18}, "N": {"Vzz_1e21_V_per_m2": -7.89, "asymmetry": 0.25, "Vzz_axis": "at 59° to its shortest bond (to C)", "isotope": "14N", "quadrupole_coupling_size_MHz": 3.9, "highest_NQR_line_MHz": 3.17}}}, "ground_state": {"method": "r²SCAN+rVV10", "program": "dft", "energy_above_hull_meV_per_atom": 174, "magnetic_order": "none"}, "notes_on_the_results": {"notes": ["By Löwdin's projections, N's p orbital along the axis of Vzz holds 1.53 electrons, and the two across it 1.18 each on average. These counts move charge from anions to cations, so they compare only between sites with like neighbours, and to about 0.03 electron. In our tests such counts followed large changes of a gradient, but not always those of about 10%."]}, "run_times": {"this_property": ["r²SCAN+rVV10 single point with electric field gradients (34 atoms, 140 k-points): 16 s on 16 vCPUs (Intel Xeon).", "r²SCAN+rVV10 single point (34 atoms, 140 k-points): 33 s on 16 vCPUs (Intel Xeon).", "Together these used 13 vCPU-minutes."]}}